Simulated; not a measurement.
{"formula": "Cd2GeO4", "space_group": "Pnma", "property": "an insulator's optical gap, which is its quasiparticle gap less the exciton's binding", "method": {"name": "G₀W₀ with the Bethe–Salpeter equation, starting from the crystal as relaxed in r²SCAN", "program": "dft", "as_run": ["Optical gap by G₀W₀ and the Bethe–Salpeter equation, in the DFT code, from r²SCAN's states on its structure from r²SCAN. Spin–orbit coupling, phonons and the ions' screening are left out."], "by_quantity": ["optical gap: G₀W₀ and the Bethe–Salpeter equation, for the lowest exciton, which may be dark or indirect"], "in_general": "The lowest singlet exciton's binding energy is taken off G₀W₀'s gap from r²SCAN, which copper can make 1 eV too low. Spin–orbit coupling, phonons and the ions' screening are left out. The result missed 45 measured optical gaps above 3 eV by 0.4 eV on average, against HSE06's 0.8. It was 0.3 eV too high in d⁰ and f⁰ oxides under 5 eV, probably partly because our basis is incomplete, and averaged 0.3 too low above 5 eV. The DFT code calculates the quasiparticle levels and solves the equation. Our own scripts extrapolate both in k-points and basis, subtract the binding from the gap, and use the Wannier–Mott formula for an exciton that is too wide.", "caveats": ["No parameter was fitted to measurement, but r²SCAN is G₀W₀'s usual start here because it came nearest to measured gaps in tests, which may have included this crystal."]}, "notes": ["Optical gap by G₀W₀ and the Bethe–Salpeter equation, in the DFT code, from r²SCAN's states on its structure from r²SCAN. Spin–orbit coupling, phonons and the ions' screening are left out."], "caution": "Some of these results are doubtful; see the notes after them.", "values": {"optical_gap_by_G₀W₀_and_the_Bethe–Salpeter_equation_in_eV": 3.01, "energy_of_the_lowest_direct_exciton_by_G₀W₀_and_the_Bethe–Salpeter_equation_in_eV": 3.01, "excess_of_the_least_direct_gap_over_the_band_gap_by_G₀W₀_before_the_exciton_in_eV": 0, "binding_energy_of_the_exciton_that_the_optical_gap_counts_in_eV": 0.24, "band_gap_by_G₀W₀_before_the_exciton_in_eV": 3.25, "is_found_to_have_a_dark_or_weak_lowest_exciton_with_no_bright_line_within_0.4_eV_(counted_as_no_if_its_brightness_isn't_calculated)": false}, "structure": {"cell": {"a": 11.179, "b": 6.597, "c": 5.22}, "sites": [["Cd", "4a", 0, 0, 0], ["Cd", "4c", 0.2197, 0.25, 0.4883], ["Ge", "4c", 0.4017, 0.25, 0.933], ["O", "4c", 0.0471, 0.25, 0.7105], ["O", "4c", 0.4038, 0.25, 0.2668], ["O", "8d", 0.1652, 0.539, 0.2801]], "relaxed_in": "r²SCAN", "starting_structure": "a measured one from the Crystallography Open Database"}, "notes_on_the_results": {"notes": ["Band gap by G₀W₀: 3.25 eV, direct, at Γ. Other k-points, in another valley or along a flat band, lie so near an edge in energy that whether the gap is direct is too close to tell. Taken at face value, the valence band is 0.01 eV lower at the zone-boundary point k = (0.5, 0, 0) than at Γ. Here k is in the reciprocal axes of the conventional cell.", "On r²SCAN's bands, all moved by one shift, the equation binds the lowest singlet exciton by 0.25 eV below the least direct gap, with an electronic permittivity of 3.58 in the random-phase approximation, after numerical corrections to the 0.31 and 0.28 eV that meshes of 126 and 216 k-points give. On G₀W₀'s own levels, by a run on a coarse mesh, that becomes 0.24 eV.", "The lowest singlet is dark, with an oscillator strength under 0.0001 per nm³. It sets the optical gap all the same, since it can still absorb a little, by itself or with a phonon. No bright line lies below the direct gap.", "Optical gap: 3.01 eV, with a numerical error of about 0.08 eV."], "on_the_method": {"uncertainty_of_the_calculation": {"optical gap": "0.08 eV"}}}, "run_times": {"this_calculation": ["G₀W₀@r²SCAN quasiparticle energies with their ground state, 3 runs (28 atoms): from 33 s (2 k-points, 1,030 bands, 100 eV screening cutoff) to 96 s (8 k-points, 1,030 bands, 100 eV screening cutoff) on 4 vCPUs (Intel Xeon), summing to 3.6 min.", "G₀W₀@r²SCAN quasiparticle energies with their ground state, 2 runs (28 atoms): 45 s (2 k-points, 2,009 bands, 165 eV screening cutoff) and 84 s (18 k-points, 1,030 bands, 100 eV screening cutoff) on 16 vCPUs (Intel Xeon).", "G₀W₀@r²SCAN quasiparticle energies with their ground state (28 atoms, 2 k-points, 3,821 bands, 260 eV screening cutoff): 45 s on 60 vCPUs (AMD EPYC).", "r²SCAN single point with band energies (28 atoms, 24 k-points, bands at 7 k-points): 12 s on 4 vCPUs (AMD EPYC).", "r²SCAN single point with band energies, 2 runs (28 atoms, 108 k-points): 13 s (bands at 53 k-points) and 17 s (bands at 12 k-points) on 16 vCPUs.", "r²SCAN DFPT permittivity and Born charges with their ground state (28 atoms, 72 k-points, 256-point k-mesh for the field's response in a reduced basis): 4.4 min on 16 vCPUs (AMD EPYC).", "BSE@r²SCAN singlet and triplet excitons with their ground state and RPA screening, 4 runs (28 atoms, 20 valence and 2 conduction bands, 309 empty bands in the screening, 50 eV screening cutoff): from 4.5 min (24 k-points) to 21 min (40 k-points) on 16 vCPUs, summing to 48 min.", "BSE@r²SCAN singlet and triplet excitons with their ground state and RPA screening, 2 runs (28 atoms, 20 valence and 2 conduction bands, 309 empty bands in the screening, 50 eV screening cutoff): 31 min (126 k-points) and 68 min (216 k-points) on 60 vCPUs (AMD EPYC).", "BSE@r²SCAN singlet and triplet excitons with their ground state and RPA screening (28 atoms, 24 k-points, 88 valence and 21 conduction bands, 1,009 empty bands in the screening, 110 eV screening cutoff): 7.6 min on 32 vCPUs (AMD EPYC).", "BSE@G₀W₀@r²SCAN singlet exciton with its quasiparticle energies and ground state (28 atoms, 24 k-points, 20 valence and 2 conduction bands, 874 empty bands in the screening, 100 eV screening cutoff): 25 min on 16 vCPUs (AMD EPYC).", "Together these used 126 vCPU-hours."]}}